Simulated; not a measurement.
{"material": "amorphous SiO₂/largely crystalline HfO₂ with an oxide layer of 75% Gd and 25% Dy", "family": "dipole layers between amorphous silica and largely crystalline hafnia", "design": {"dopant": "Dy", "codopant": "Gd", "share": 75}, "added_cations_1e14_per_cm2": {"Dy": 1.81, "Gd": 5.44}, "method": "Learned potentials made this structure. NEP89 quenched the two films, and PET-MAD relaxed them, and then, with every mass set to 25 u, melted the middle of the stack at 5000 K, held it at 3200 K for 4.5 ps, cooled it to 1400 K in 9 ps and then to 100 K, and relaxed it. r²SCAN in VASP at 420 eV (PAW, Γ point, dipole correction) then relaxed it for up to 12 steps, towards 0.12 eV/Å. Atoms tagged 0 stayed where the potentials put them, and those tagged 2 moved as one body. A threshold shift is the vacuum step of a blank, which is the same stack with a layer of HfO₂, less this stack's. The learned potential is poor for open 4f shells, so it melted Y in place of Dy, and only the DFT relaxation tells the two apart. There Dy is trivalent, with its 4f electrons held in the core, so their levels are left out of the gap. The learned potential is poor for open 4f shells, so it melted Y in place of Gd, and only the DFT relaxation tells the two apart. There Gd is trivalent, with its 4f electrons held in the core, so their levels are left out of the gap. Our DFT code has no PAW file of Eu, Gd or Yb with 4f in the core, so VASP calculated these cells. The undoped ones are our DFT code's.", "check_against_measurements": "This method missed its check: for six elements, differences between mean shifts were 0.32 V off, where 0.25 was allowed and predicting no change gives 0.44. That supports a large change's direction, and not its size. The other quantities are unchecked. Measured with Dy alone, in other stacks: about −0.25 V from a 1 nm cap, of which an unknown share reached the interface (Van Elshocht et al., Journal of Vacuum Science and Technology B 27, 209, 2009). Measured with Gd alone, in other stacks: about −0.35 V from a cap of unknown dose, though +0.11 V without the gate's silicon overlayer (Caraveo-Frescas et al., Applied Physics Letters, 2012).", "limits": "There is no silicon channel, gate metal or fixed charge, and the layer was put at the interface by hand. The potentials have no explicit long-range electrostatics. PET-MAD's energies favour large dipoles more than r²SCAN's do, so it probably exaggerates differences between layers. The slab's free faces can set its gap. The melt's height is fixed by an assumed volume for each oxide, which the added thickness mostly repeats.", "note": "This is one small glass. Its step scatters from glass to glass by 0.6 to 1.2 V, depending on the layer, so only the mean of many is a prediction. A state's shares are of its weight inside VASP's PAW spheres, and another division would give other shares.", "caution": "Some of these results are doubtful; see the notes after them.", "zero_of_the_shifts": "The blank only adds HfO₂ to HfO₂, which should shift nothing, yet its vacuum step lies 0.26 ± 0.05 V from that of the stack with no layer, for an unknown cause. So the zero of these shifts is unsure by about that much, and those from the blank were mostly more negative than the measured ones.", "threshold_shift_of_all_cells_V": {"mean": -0.475, "standard_error": 0.069, "cells": 128, "mean_from_the_stack_with_no_layer": -0.21}, "r2SCAN": {"vacuum_step_hafnia_less_silica_eV": -0.999, "slab_gap_eV": 4.017, "highest_filled_state_shares": {"O": 0.91, "Si": 0.0, "Hf": 0.04, "Gd": 0.03, "Dy": 0.03}, "lowest_empty_state_shares": {"O": 0.14, "Si": 0.0, "Hf": 0.84, "Gd": 0.02, "Dy": 0.0}, "threshold_shift_V": -0.696, "largest_force_left_eV_per_angstrom": 0.067, "dopants": {"Dy": {"effective_coordination_number": 5.2, "oxygen_bond_angstrom": 2.258, "share_of_its_oxygens_on_Si": 0.4, "share_of_its_oxygens_on_Hf": 0.4}, "Gd": {"effective_coordination_number": 5.2, "oxygen_bond_angstrom": 2.295, "share_of_its_oxygens_on_Si": 0.33, "share_of_its_oxygens_on_Hf": 0.54}}, "Si_O_Si_bridges": 44, "oxygens_on_one_Si": 8, "O_O_bonds": 0}, "structure_from_the_learned_potentials": {"cell_angstrom": [10.5, 10.5, 29.0], "elements": "O O O O O Si Si O O O O O O O Si O O Si O O O Si Si Si Si O O Si O O O Si O Si O O O O O O O Si O O O Si O Si O O Si Si O O Si O Si O O Si Si O O O Si O Si O O Si O Si O O O O Hf Hf O Hf Hf O O O O O O O O Hf O O Hf Hf O Hf O Hf Hf O O O Hf O Hf Hf O Hf O Hf O O O O Hf O Hf Hf O Hf O Hf O Hf O O O O O O O O O O O O O O O Hf Hf Hf O O O Gd O O Gd O Dy O O O Gd Gd O Dy O Gd O O O Gd", "tags": "00010000110000011110000101110100111110010010011010111110110100111001111021121221221111122221212221111121122211212212122211121112221211222121211211111111111111111111", "positions_angstrom": [[8.595, 2.858, 5.136], [7.49, 2.323, 7.446], [4.572, 2.184, 7.731], [4.192, 6.355, 12.017], [8.938, 7.068, 8.388], [7.246, 3.088, 6.037], [4.482, 1.883, 6.141], [7.182, 4.684, 6.32], [7.812, 2.894, 11.415], [5.479, 9.096, 9.153], [0.291, 10.341, 7.801], [3.583, 8.041, 5.684], [9.866, 8.601, 6.094], [5.073, 6.066, 6.248], [10.054, 2.414, 5.738], [9.947, 4.26, 11.21], [10.277, 6.683, 11.934], [4.245, 1.962, 9.345], [3.823, 0.404, 9.843], [5.875, 2.416, 5.457], [7.478, 7.368, 6.286], [3.532, 6.531, 6.288], [8.811, 2.454, 8.368], [4.012, 7.951, 11.794], [6.568, 6.095, 6.823], [8.63, 3.865, 9.067], [2.996, 2.668, 10.028], [3.401, 4.996, 11.539], [2.935, 6.519, 7.809], [3.455, 5.123, 9.9], [10.207, 0.818, 5.4], [3.209, 9.513, 6.272], [1.806, 5.119, 11.924], [10.327, 0.002, 11.636], [0.808, 9.484, 12.421], [9.407, 9.884, 15.231], [8.995, 1.178, 9.278], [2.65, 5.409, 5.474], [6.499, 6.269, 8.444], [5.582, 2.265, 10.269], [4.184, 0.282, 5.896], [2.167, 3.931, 6.016], [0.944, 5.713, 9.523], [8.343, 9.506, 7.913], [10.048, 2.59, 7.348], [7.698, 6.756, 9.437], [3.763, 3.76, 12.515], [9.527, 10.202, 8.81], [7.789, 5.631, 10.621], [0.786, 3.398, 5.312], [10.161, 6.551, 13.612], [1.66, 8.838, 13.623], [9.946, 9.648, 10.271], [3.27, 8.353, 10.38], [0.511, 5.546, 11.08], [2.064, 4.099, 7.65], [3.889, 9.378, 9.278], [3.132, 8.49, 13.014], [1.741, 9.798, 5.676], [8.423, 4.167, 10.603], [8.673, 8.107, 7.118], [3.147, 9.31, 7.874], [9.147, 0.562, 12.623], [5.436, 8.743, 11.772], [6.382, 9.199, 10.515], [3.262, 2.797, 5.611], [2.335, 5.307, 8.721], [7.513, 8.09, 10.307], [6.993, 0.167, 10.74], [6.621, 1.643, 11.386], [0.675, 1.368, 11.343], [0.245, 10.005, 6.21], [4.017, 2.756, 23.797], [4.913, 2.71, 20.177], [10.124, 6.393, 16.501], [1.575, 2.756, 23.858], [9.057, 1.156, 19.747], [2.724, 4.505, 23.432], [9.224, 8.005, 21.843], [1.339, 9.844, 18.631], [0.136, 6.254, 22.333], [9.265, 9.76, 23.794], [5.291, 6.234, 20.167], [2.627, 6.102, 19.44], [2.471, 5.744, 16.231], [5.261, 9.786, 20.173], [8.979, 2.307, 14.898], [9.264, 2.759, 23.796], [6.823, 2.757, 23.851], [2.723, 1.005, 23.431], [6.504, 1.008, 22.033], [8.119, 4.891, 18.049], [7.97, 4.507, 23.425], [4.047, 4.516, 19.532], [1.575, 9.753, 23.856], [0.138, 2.757, 22.327], [9.227, 1.013, 21.84], [1.191, 2.602, 18.309], [4.001, 0.918, 19.743], [7.729, 7.806, 18.422], [2.96, 3.379, 18.353], [1.951, 0.516, 17.072], [2.724, 8.004, 23.433], [2.533, 8.124, 17.759], [1.253, 6.435, 17.663], [5.386, 6.257, 22.323], [6.5, 4.508, 22.034], [7.971, 8.006, 23.425], [5.139, 7.929, 18.15], [3.65, 0.227, 16.008], [3.976, 1.008, 21.846], [6.525, 6.689, 16.218], [6.824, 6.258, 23.849], [4.017, 9.76, 23.803], [9.204, 8.214, 19.713], [3.975, 8.011, 21.846], [3.774, 7.786, 19.657], [7.973, 1.008, 23.423], [1.252, 1.006, 22.042], [0.139, 9.755, 22.327], [9.927, 6.337, 20.133], [9.262, 4.396, 19.674], [4.709, 0.407, 17.85], [5.386, 2.757, 22.324], [8.017, 2.776, 19.66], [8.789, 7.165, 14.119], [2.062, 1.198, 19.498], [1.25, 4.508, 22.046], [1.577, 6.254, 23.864], [4.02, 6.257, 23.8], [10.42, 9.838, 20.23], [6.825, 9.758, 23.851], [4.509, 9.095, 15.434], [2.746, 9.459, 19.967], [9.222, 4.513, 21.841], [3.973, 4.511, 21.843], [9.265, 6.256, 23.805], [0.044, 2.787, 20.161], [1.252, 8.001, 22.045], [6.339, 9.598, 18.233], [5.386, 9.758, 22.328], [6.551, 6.117, 18.073], [7.905, 10.056, 19.468], [6.502, 8.008, 22.034], [6.252, 1.391, 12.904], [4.259, 7.196, 16.221], [1.951, 9.987, 14.727], [1.389, 2.328, 13.724], [9.563, 4.349, 16.152], [0.886, 3.013, 16.288], [2.753, 1.805, 11.995], [10.193, 1.028, 18.066], [4.908, 5.078, 17.828], [10.277, 4.94, 14.042], [2.577, 3.682, 14.984], [7.701, 0.535, 14.482], [0.008, 8.298, 18.19], [0.346, 0.89, 15.538], [7.08, 9.929, 16.456], [8.594, 8.038, 16.066], [0.269, 4.505, 18.268], [3.819, 1.949, 15.128], [0.967, 7.459, 14.125], [9.949, 2.729, 12.912]]}, "structure_after_r2SCAN": {"cell_angstrom": [10.5, 10.5, 29.0], "elements": "O O O O O Si Si O O O O O O O Si O O Si O O O Si Si Si Si O O Si O O O Si O Si O O O O O O O Si O O O Si O Si O O Si Si O O Si O Si O O Si Si O O O Si O Si O O Si O Si O O O O Hf Hf O Hf Hf O O O O O O O O Hf O O Hf Hf O Hf O Hf Hf O O O Hf O Hf Hf O Hf O Hf O O O O Hf O Hf Hf O Hf O Hf O Hf O O O O O O O O O O O O O O O Hf Hf Hf O O O Gd O O Gd O Dy O O O Gd Gd O Dy O Gd O O O Gd", "tags": "00010000110000011110000101110100111110010010011010111110110100111001111021121221221111122221212221111121122211212212122211121112221211222121211211111111111111111111", "positions_angstrom": [[8.595, 2.858, 5.136], [7.49, 2.323, 7.446], [4.572, 2.184, 7.731], [4.336, 6.293, 11.918], [8.938, 7.068, 8.388], [7.246, 3.088, 6.037], [4.482, 1.883, 6.141], [7.182, 4.684, 6.32], [7.855, 2.919, 11.372], [5.499, 9.12, 9.129], [0.291, 10.341, 7.801], [3.583, 8.041, 5.684], [9.866, 8.601, 6.094], [5.073, 6.066, 6.248], [10.054, 2.414, 5.738], [9.98, 4.346, 11.16], [10.294, 6.792, 11.846], [4.264, 1.962, 9.338], [3.841, 0.401, 9.853], [5.875, 2.416, 5.457], [7.478, 7.368, 6.286], [3.532, 6.531, 6.288], [8.811, 2.454, 8.368], [4.089, 7.889, 11.758], [6.568, 6.095, 6.823], [8.648, 3.882, 9.043], [3.005, 2.662, 10.002], [3.435, 4.983, 11.495], [2.935, 6.519, 7.809], [3.473, 5.091, 9.863], [10.207, 0.818, 5.4], [3.209, 9.513, 6.272], [1.858, 5.243, 11.892], [10.433, 0.065, 11.564], [1.132, 9.708, 12.289], [9.65, 9.946, 15.112], [8.987, 1.174, 9.272], [2.65, 5.409, 5.474], [6.499, 6.269, 8.444], [5.604, 2.278, 10.255], [4.184, 0.282, 5.896], [2.167, 3.931, 6.016], [0.96, 5.761, 9.492], [8.343, 9.506, 7.913], [10.048, 2.59, 7.348], [7.698, 6.768, 9.433], [3.738, 3.728, 12.463], [9.527, 10.202, 8.81], [7.789, 5.649, 10.615], [0.786, 3.398, 5.312], [10.17, 6.645, 13.519], [1.791, 8.903, 13.545], [10.007, 9.653, 10.256], [3.313, 8.331, 10.373], [0.543, 5.627, 11.05], [2.064, 4.099, 7.65], [3.904, 9.376, 9.273], [3.212, 8.3, 13.027], [1.741, 9.798, 5.676], [8.454, 4.203, 10.576], [8.673, 8.107, 7.118], [3.147, 9.31, 7.874], [9.265, 0.558, 12.578], [5.472, 8.746, 11.746], [6.408, 9.226, 10.492], [3.262, 2.797, 5.611], [2.335, 5.307, 8.721], [7.536, 8.116, 10.281], [7.012, 0.19, 10.723], [6.66, 1.674, 11.367], [0.677, 1.476, 11.202], [0.245, 10.005, 6.21], [4.304, 2.834, 23.624], [5.194, 2.78, 20.02], [10.435, 6.433, 16.346], [1.862, 2.833, 23.685], [9.354, 1.232, 19.587], [3.012, 4.583, 23.259], [9.512, 8.082, 21.67], [1.616, 9.902, 18.475], [0.423, 6.332, 22.16], [9.552, 9.838, 23.621], [5.566, 6.316, 20.001], [2.923, 6.166, 19.266], [2.753, 5.823, 16.068], [5.54, 9.88, 20.026], [9.138, 2.346, 14.862], [9.552, 2.837, 23.623], [7.11, 2.835, 23.678], [3.01, 1.082, 23.258], [6.791, 1.085, 21.86], [8.402, 5.053, 17.975], [8.258, 4.584, 23.252], [4.33, 4.568, 19.376], [1.862, 9.831, 23.683], [0.425, 2.834, 22.154], [9.514, 1.091, 21.667], [1.456, 2.667, 18.165], [4.258, 0.999, 19.586], [7.944, 7.882, 18.391], [3.212, 3.447, 18.241], [2.206, 0.584, 16.934], [3.011, 8.081, 23.26], [2.775, 8.199, 17.618], [1.546, 6.49, 17.492], [5.673, 6.335, 22.15], [6.787, 4.585, 21.861], [8.258, 8.084, 23.252], [5.382, 8.002, 18.005], [3.903, 0.295, 15.888], [4.264, 1.085, 21.673], [6.792, 6.769, 16.142], [7.111, 6.335, 23.676], [4.304, 9.837, 23.63], [9.494, 8.294, 19.566], [4.262, 8.089, 21.674], [4.028, 7.85, 19.504], [8.261, 1.085, 23.25], [1.54, 1.084, 21.869], [0.426, 9.832, 22.154], [10.254, 6.427, 19.983], [9.574, 4.49, 19.532], [4.963, 0.463, 17.711], [5.674, 2.834, 22.152], [8.346, 2.857, 19.441], [8.799, 7.223, 14.058], [2.331, 1.25, 19.326], [1.538, 4.585, 21.873], [1.864, 6.332, 23.691], [4.307, 6.335, 23.627], [10.719, 9.903, 20.069], [7.112, 9.835, 23.678], [4.837, 9.242, 15.237], [3.037, 9.537, 19.801], [9.509, 4.59, 21.668], [4.26, 4.588, 21.67], [9.552, 6.334, 23.632], [0.336, 2.857, 20.009], [1.539, 8.079, 21.872], [6.606, 9.65, 18.177], [5.673, 9.835, 22.155], [6.783, 6.205, 17.994], [8.208, 10.137, 19.345], [6.789, 8.086, 21.862], [6.344, 1.431, 12.895], [4.578, 7.294, 16.002], [2.184, 10.025, 14.639], [1.481, 2.32, 13.636], [9.729, 4.396, 16.071], [1.109, 3.092, 16.163], [2.736, 1.712, 11.91], [10.474, 1.095, 17.909], [5.224, 5.068, 17.698], [10.325, 5.032, 13.914], [2.798, 3.75, 14.809], [7.842, 0.558, 14.464], [0.231, 8.394, 18.002], [0.569, 0.961, 15.441], [7.36, 9.987, 16.426], [8.896, 8.114, 16.035], [0.558, 4.584, 18.136], [4.018, 2.002, 15.013], [0.924, 7.624, 14.016], [10.021, 2.794, 12.857]]}, "notes_on_the_results": {"known_limit": "Where our DFT code holds a lanthanide's 4f shell in the core, it uses pslibrary's PAW files with an added f projector. That projector was set by agreement with VASP, so a repeat in VASP isn't wholly independent. "}, "run_times": ["melt and quench of 2 cells with the learned potential PET-MAD, 64 runs (164 atoms): 1,963 to 4,196 s each on 4 vCPUs (AMD EPYC, Intel Xeon).", "r²SCAN relaxation in VASP, 128 runs (164 atoms): 984 to 3,728 s each on 16 vCPUs (AMD EPYC, Intel Xeon).", "HSE06 single point in VASP, 4 runs (164 atoms): 1,331 to 1,927 s each on 16 vCPUs (AMD EPYC, Intel Xeon)."]}